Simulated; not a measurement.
{"formula": "TlBO2", "space_group": "P4_1", "property": "band gap", "method": {"name": "HSE06, without phonons or spin–orbit coupling, but for the values that name the coupling", "program": "dft", "known_error": "In our tests on 150 semiconductors to which it gave 1 to 4 eV, HSE06 missed the measured gap by 0.3 eV on average, and was up to about 1 eV too narrow in ionic ones."}, "notes": ["The change that spin–orbit coupling makes to the gap is from HSE06 made self-consistent with it.", "In our tests on 16 gaps under 4 eV, HSE06 with the coupling was 0.2 eV narrower than measured on average, and it can be 1 eV narrower in an ionic crystal."], "values": {"band_gap_eV": 3.79, "gap_type": "direct", "valence_top_at": "M", "conduction_bottom_at": "M", "least_direct_gap_eV": 3.79, "band_gap_with_spin_orbit_eV": 3.65, "gap_type_with_spin_orbit": "indirect, but nearly direct", "least_direct_gap_with_spin_orbit_eV": 3.66}, "structure": {"cell": {"a": 7.423, "c": 9.381}, "sites": [["Tl", "4a", 0.0253, 0.2624, 0], ["Tl", "4a", 0.2664, 0.732, 0.1598], ["B", "4a", 0.1376, 0.5386, 0.7349], ["B", "4a", 0.406, 0.4532, 0.8847], ["O", "4a", 0.0411, 0.4504, 0.2134], ["O", "4a", 0.212, 0.499, 0.8666], ["O", "4a", 0.2545, 0.5736, 0.622], ["O", "4a", 0.4614, 0.5149, 0.025]], "relaxed_in": "r²SCAN", "starting_structure": "a measured one from the Crystallography Open Database"}, "ground_state": {"method": "r²SCAN", "program": "dft", "energy_above_hull_meV_per_atom": 0, "band_gap_eV": 3.18, "band_gap_with_spin_orbit_eV": 3.05, "magnetic_order": "none"}, "run_times": {"this_property": ["HSE06 single point with band energies, 2 runs (32 atoms): 44 s (8 k-points, bands at 2 k-points) and 66 s (18 k-points, bands at 5 k-points) on 16 vCPUs (AMD EPYC).", "HSE06+SOC single point with band energies (32 atoms, 8 k-points, bands at 2 k-points): 3.4 min on 32 vCPUs (AMD EPYC).", "Together these used 2.3 vCPU-hours."]}}